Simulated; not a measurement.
{"formula": "C13H18N4S", "space_group": "P-1", "property": "spin–orbit splittings at the band edges", "method": {"name": "r²SCAN with spin–orbit coupling", "program": "dft", "known_error": "In our tests on 11 semiconductors with no atom heavier than tellurium, r²SCAN's split-off energies were typically 5% under the measured ones (in Carrier and Wei, arXiv:cond-mat/0403409), while its gaps are usually too narrow, and its spin splittings have had only one test against measurement (Sakano et al., arXiv:1205.3005)."}, "notes": ["The bands, and so the gap, were made self-consistent with spin–orbit coupling, with no atom moved.", "The crystal has an inversion, which with time reversal keeps every level twofold, so no band's spins are split.", "Coordinates of k are in the reciprocal axes of the conventional cell.", "The remaining notes are on the crystal's structure and ground state.", "In a crystal of molecules, the gap in r²SCAN+rVV10 was typically 35 to 45% narrower than by G₀W₀ in our tests."], "structure": {"cell": {"a": 7.474, "b": 8.677, "c": 11.246, "alpha": 84.07, "beta": 78.96, "gamma": 65.69}, "sites": [["C", "2i", 0.0381, 0.4925, 0.3114], ["C", "2i", 0.0584, 0.7288, 0.3889], ["C", "2i", 0.1061, 0.159, 0.6613], ["C", "2i", 0.1303, 0.4008, 0.7373], ["C", "2i", 0.1338, 0.5548, 0.3763], ["C", "2i", 0.1636, 0.9729, 0.649], ["C", "2i", 0.2034, 0.2247, 0.7241], ["C", "2i", 0.2315, 0.4786, 0.8007], ["C", "2i", 0.276, 0.7284, 0.0974], ["C", "2i", 0.2941, 0.9704, 0.9598], ["C", "2i", 0.3117, 0.4396, 0.4314], ["C", "2i", 0.3966, 0.1141, 0.7696], ["C", "2i", 0.4256, 0.939, 0.3327], ["H", "2i", 0.0937, 0.357, 0.3001], ["H", "2i", 0.0859, 0.9544, 0.5826], ["H", "2i", 0.1302, 0.7799, 0.4398], ["H", "2i", 0.1568, 0.6161, 0.7969], ["H", "2i", 0.1186, 0.9169, 0.7352], ["H", "2i", 0.1228, 0.744, 0.0999], ["H", "2i", 0.2296, 0.438, 0.8963], ["H", "2i", 0.2945, 0.3245, 0.4694], ["H", "2i", 0.3227, 0.901, 0.6216], ["H", "2i", 0.2814, 0.7937, 0.1733], ["H", "2i", 0.3736, 0.5949, 0.1004], ["H", "2i", 0.3871, 0.4449, 0.7591], ["H", "2i", 0.2874, 1.0118, 0.2974], ["H", "2i", 0.3329, 0.5019, 0.5038], ["H", "2i", 0.4467, 0.4009, 0.3633], ["H", "2i", 0.4203, 0.1872, 0.8339], ["H", "2i", 0.4186, 0.8241, 0.3786], ["H", "2i", 0.4409, 1.0141, 0.399], ["N", "2i", 0.3416, 0.8032, 0.9863], ["N", "2i", 0.3882, 0.9669, 0.8429], ["N", "2i", 0.4596, 0.7081, 0.8914], ["N", "2i", 0.4892, 0.807, 0.8054], ["S", "2i", 0.1639, 0.1359, 0.048]], "relaxed_in": "r²SCAN+rVV10", "starting_structure": "a measured one from the Crystallography Open Database"}, "values": {"r²SCAN_gap_without_the_coupling_eV": 3.76, "r²SCAN_gap_with_the_coupling_eV": 3.75, "valence_top_at": "near k = (0, 0.42, −0.08)", "conduction_bottom_at": "near k = (0.42, 0.33, 0.5)", "valence_spin_splitting_meV": 0, "valence_spin_splitting_coefficient_α_eV_Å": 0, "conduction_spin_splitting_meV": 0, "conduction_spin_splitting_coefficient_α_eV_Å": 0}, "ground_state": {"method": "r²SCAN+rVV10", "program": "dft", "energy_above_hull_meV_per_atom": 190, "magnetic_order": "none"}, "notes_on_the_results": {"notes": ["Without the coupling, neither edge is a threefold level that lies clear of the other bands, so no split-off energy is given.", "The remaining notes are on the crystal's structure and ground state.", "Its volume ends 9% smaller than in the measured structure from which it began. The calculation leaves out thermal and zero-point expansion."]}, "run_times": {"this_property": ["r²SCAN single point, 2 runs (72 atoms): 11 s (18 k-points) and 15 s (75 k-points) on 16 vCPUs.", "r²SCAN single point with band energies, 3 runs (72 atoms, 18 k-points): from 10 s (bands at 15 k-points) to 22 s (bands at 96 k-points) on 16 vCPUs (AMD EPYC), summing to 49 s.", "r²SCAN+SOC single point with band energies (72 atoms, 18 k-points, with a search for the band edges over many further k-points): 18 s on 16 vCPUs (AMD EPYC).", "Together these used 25 vCPU-minutes."]}}